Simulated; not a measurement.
{"series": "A molecule breaks one of a surface atom's bonds (the etchant: MeOH; the proton's relay: none; the atom's end groups: F; the atom's bonds to the solid: 3; the kind of bond: an end group's)", "what_changes": "the surface and its site", "about": "These values are gathered from the members' own records, and the series may have further members that aren't given here. A pair of members is compared in the methods that have both. The methods disagree on it if two put it in opposite orders, each by more than any stated margin, and it's otherwise too close to tell if one is within that margin. Signs are counted likewise. A percentage is null where the mean size is within the margin. Agreement between methods doesn't show that they're right.", "quantities": [{"quantity": "the barrier from the lowest earlier minimum on the surface to the saddle, in eV", "methods_and_checks": ["Plane-wave PAW DFT on slabs in VASP 6.6.1, with no zero-point terms. A learned potential proposed the structures, r²SCAN+rVV10 converged them, and any other method is a single point on those. Where 17 saddles from the same search were set against experiments, mostly for small molecules on silicon and metals, r²SCAN+rVV10's energy from the gas was off by 0.38 eV on average (70% of their mean size), and too low in 16. Against seven measured activation energies of eliminations from silanes, halodisilanes and germanes in the gas, r²SCAN+rVV10 with zero-point terms was off by 0.18 eV on average (8%), and missed our mark on the changes between like reactions (0.28 eV off, or about 100% of their mean size). On those molecules ωB97M-V (7%) and CCSD(T) (5%) met our marks. The highest step of one atom's removal didn't predict the measured activation energies of eight whole etches of Si and SiO₂, and missed our mark. Three of those, all by halogens or their atoms, had a stage for which no path to a stable product was found, and the other five were off by 0.8 eV on average (about 80%). These checks, and any counts of repeated searches, are from calculations in our DFT code, another code. The quickest 26 of 28 steps that were searched afresh in both codes had the same sort of outcome, though in one a search found only a part of the path. Their r²SCAN+rVV10 barriers and other energies differed by a mean 0.018 eV (under 2%), and by at most 0.05 eV but for two reaction energies (0.13 and 0.28 eV), whose searches probably found different products. The other 2 weren't compared. RPBE has no dispersion term, so can put a state that dispersion binds, as it does a large adsorbed molecule, far too high. The methods' agreement is therefore also counted without it. A value “on a cluster” is a hybrid's on the slab, corrected to the named method on a cluster that is cut from it, and so isn't independent of that hybrid's."], "members": [{"member": "Ge(100)-(2×1), with one F on each dimer atom; site 1; (*Ge)₂(*GeF)GeF; bond to F", "r²SCAN+rVV10": 0.43, "CCSD(T) on a cluster": 0.54, "HSE06-D3(BJ)": 0.46, "rev-vdW-DF2": 0.3, "RPBE": 0.47, "ωB97M-V on a cluster": 0.48}, {"member": "Si(100)-(2×1), with one F on each dimer atom; site 1; (*Si)₂(*SiF)SiF; bond to F", "r²SCAN+rVV10": 0.86, "CCSD(T) on a cluster": 0.96, "HSE06-D3(BJ)": 0.85, "rev-vdW-DF2": 0.71, "RPBE": 0.9, "ωB97M-V on a cluster": 0.87}, {"member": "Si(110), with one F on each top Si atom; site 1; (*Si)(*SiF)₂SiF; bond to F", "r²SCAN+rVV10": 1.19, "CCSD(T) on a cluster": 1.32, "HSE06-D3(BJ)": 1.21, "rev-vdW-DF2": 1.04, "RPBE": 1.3, "ωB97M-V on a cluster": 1.23}, {"member": "Si(111), with one F on each top Si atom; site 1; (*Si)₃SiF; bond to F", "note": "Its own record lists a doubt.", "r²SCAN+rVV10": 0.85, "CCSD(T) on a cluster": 0.99, "HSE06-D3(BJ)": 0.86, "rev-vdW-DF2": 0.73, "RPBE": 0.91, "ωB97M-V on a cluster": 0.89}], "agreement": {"margin": 0.03, "all methods but CCSD(T) on a cluster and RPBE and ωB97M-V on a cluster": {"on_each_member's_sign": {"agree": 4, "disagree": 0}, "on_each_pair's_order": {"agree": 5, "disagree": 0, "too_close_to_tell": 1}}, "all methods": {"on_each_member's_sign": {"agree": 4, "disagree": 0}, "on_each_pair's_order": {"agree": 5, "disagree": 0, "too_close_to_tell": 1}}, "HSE06-D3(BJ) against r²SCAN+rVV10": {"on_each_member's_sign": {"agree": 4, "disagree": 0}, "on_each_pair's_order": {"agree": 5, "disagree": 0, "too_close_to_tell": 1}, "mean_difference": 0.0125, "mean_absolute_difference_as_percent_of_the_mean_size": 2.1, "mean_absolute_difference_in_changes_between_members_as_percent_of_their_mean_size": 5.7}, "rev-vdW-DF2 against r²SCAN+rVV10": {"on_each_member's_sign": {"agree": 4, "disagree": 0}, "on_each_pair's_order": {"agree": 5, "disagree": 0, "too_close_to_tell": 1}, "mean_difference": -0.137, "mean_absolute_difference_as_percent_of_the_mean_size": 16.5, "mean_absolute_difference_in_changes_between_members_as_percent_of_their_mean_size": 4.8}, "CCSD(T) on a cluster against r²SCAN+rVV10": {"on_each_member's_sign": {"agree": 4, "disagree": 0}, "on_each_pair's_order": {"agree": 5, "disagree": 0, "too_close_to_tell": 1}, "mean_difference": 0.12, "mean_absolute_difference_as_percent_of_the_mean_size": 14.4, "mean_absolute_difference_in_changes_between_members_as_percent_of_their_mean_size": 6.1}, "RPBE against r²SCAN+rVV10": {"on_each_member's_sign": {"agree": 4, "disagree": 0}, "on_each_pair's_order": {"agree": 5, "disagree": 0, "too_close_to_tell": 1}, "mean_difference": 0.0625, "mean_absolute_difference_as_percent_of_the_mean_size": 7.5, "mean_absolute_difference_in_changes_between_members_as_percent_of_their_mean_size": 10.0}, "ωB97M-V on a cluster against r²SCAN+rVV10": {"on_each_member's_sign": {"agree": 4, "disagree": 0}, "on_each_pair's_order": {"agree": 5, "disagree": 0, "too_close_to_tell": 1}, "mean_difference": 0.035, "mean_absolute_difference_as_percent_of_the_mean_size": 4.2, "mean_absolute_difference_in_changes_between_members_as_percent_of_their_mean_size": 5.2}}}, {"quantity": "the largest rise on the whole way from the reactants to the products, any desorption included, in eV", "methods_and_checks": ["Plane-wave PAW DFT on slabs in VASP 6.6.1, with no zero-point terms. A learned potential proposed the structures, r²SCAN+rVV10 converged them, and any other method is a single point on those. Where 17 saddles from the same search were set against experiments, mostly for small molecules on silicon and metals, r²SCAN+rVV10's energy from the gas was off by 0.38 eV on average (70% of their mean size), and too low in 16. Against seven measured activation energies of eliminations from silanes, halodisilanes and germanes in the gas, r²SCAN+rVV10 with zero-point terms was off by 0.18 eV on average (8%), and missed our mark on the changes between like reactions (0.28 eV off, or about 100% of their mean size). On those molecules ωB97M-V (7%) and CCSD(T) (5%) met our marks. The highest step of one atom's removal didn't predict the measured activation energies of eight whole etches of Si and SiO₂, and missed our mark. Three of those, all by halogens or their atoms, had a stage for which no path to a stable product was found, and the other five were off by 0.8 eV on average (about 80%). These checks, and any counts of repeated searches, are from calculations in our DFT code, another code. The quickest 26 of 28 steps that were searched afresh in both codes had the same sort of outcome, though in one a search found only a part of the path. Their r²SCAN+rVV10 barriers and other energies differed by a mean 0.018 eV (under 2%), and by at most 0.05 eV but for two reaction energies (0.13 and 0.28 eV), whose searches probably found different products. The other 2 weren't compared. RPBE has no dispersion term, so can put a state that dispersion binds, as it does a large adsorbed molecule, far too high. The methods' agreement is therefore also counted without it. A value “on a cluster” is a hybrid's on the slab, corrected to the named method on a cluster that is cut from it, and so isn't independent of that hybrid's."], "members": [{"member": "Ge(100)-(2×1), with one F on each dimer atom; site 1; (*Ge)₂(*GeF)GeF; bond to F", "r²SCAN+rVV10": 0.78, "CCSD(T) on a cluster": 0.56, "HSE06-D3(BJ)": 0.6, "rev-vdW-DF2": 0.64, "RPBE": 0.47, "ωB97M-V on a cluster": 0.68}, {"member": "Si(100)-(2×1), with one F on each dimer atom; site 1; (*Si)₂(*SiF)SiF; bond to F", "r²SCAN+rVV10": 0.86, "CCSD(T) on a cluster": 0.96, "HSE06-D3(BJ)": 0.85, "rev-vdW-DF2": 0.71, "RPBE": 0.98, "ωB97M-V on a cluster": 0.87}, {"member": "Si(110), with one F on each top Si atom; site 1; (*Si)(*SiF)₂SiF; bond to F", "r²SCAN+rVV10": 1.19, "CCSD(T) on a cluster": 1.32, "HSE06-D3(BJ)": 1.21, "rev-vdW-DF2": 1.04, "RPBE": 1.37, "ωB97M-V on a cluster": 1.23}, {"member": "Si(111), with one F on each top Si atom; site 1; (*Si)₃SiF; bond to F", "note": "Its own record lists a doubt.", "r²SCAN+rVV10": 0.85, "CCSD(T) on a cluster": 0.99, "HSE06-D3(BJ)": 0.86, "rev-vdW-DF2": 0.73, "RPBE": 1.27, "ωB97M-V on a cluster": 0.89}], "agreement": {"margin": 0.03, "all methods but CCSD(T) on a cluster and RPBE and ωB97M-V on a cluster": {"on_each_member's_sign": {"agree": 4, "disagree": 0}, "on_each_pair's_order": {"agree": 5, "disagree": 0, "too_close_to_tell": 1}}, "all methods": {"on_each_member's_sign": {"agree": 4, "disagree": 0}, "on_each_pair's_order": {"agree": 5, "disagree": 0, "too_close_to_tell": 1}}, "HSE06-D3(BJ) against r²SCAN+rVV10": {"on_each_member's_sign": {"agree": 4, "disagree": 0}, "on_each_pair's_order": {"agree": 5, "disagree": 0, "too_close_to_tell": 1}, "mean_difference": -0.04, "mean_absolute_difference_as_percent_of_the_mean_size": 6.0, "mean_absolute_difference_in_changes_between_members_as_percent_of_their_mean_size": 50.0}, "rev-vdW-DF2 against r²SCAN+rVV10": {"on_each_member's_sign": {"agree": 4, "disagree": 0}, "on_each_pair's_order": {"agree": 5, "disagree": 0, "too_close_to_tell": 1}, "mean_difference": -0.14, "mean_absolute_difference_as_percent_of_the_mean_size": 15.2, "mean_absolute_difference_in_changes_between_members_as_percent_of_their_mean_size": 8.1}, "CCSD(T) on a cluster against r²SCAN+rVV10": {"on_each_member's_sign": {"agree": 4, "disagree": 0}, "on_each_pair's_order": {"agree": 5, "disagree": 0, "too_close_to_tell": 1}, "mean_difference": 0.0375, "mean_absolute_difference_as_percent_of_the_mean_size": 16.0, "mean_absolute_difference_in_changes_between_members_as_percent_of_their_mean_size": 89.5}, "RPBE against r²SCAN+rVV10": {"on_each_member's_sign": {"agree": 4, "disagree": 0}, "on_each_pair's_order": {"agree": 5, "disagree": 0, "too_close_to_tell": 1}, "mean_difference": 0.103, "mean_absolute_difference_as_percent_of_the_mean_size": 28.0, "mean_absolute_difference_in_changes_between_members_as_percent_of_their_mean_size": 181.5}, "ωB97M-V on a cluster against r²SCAN+rVV10": {"on_each_member's_sign": {"agree": 4, "disagree": 0}, "on_each_pair's_order": {"agree": 5, "disagree": 0, "too_close_to_tell": 1}, "mean_difference": -0.0025, "mean_absolute_difference_as_percent_of_the_mean_size": 5.2, "mean_absolute_difference_in_changes_between_members_as_percent_of_their_mean_size": 36.3}}}, {"quantity": "the saddle's energy from the gas, in eV", "methods_and_checks": ["Plane-wave PAW DFT on slabs in VASP 6.6.1, with no zero-point terms. A learned potential proposed the structures, r²SCAN+rVV10 converged them, and any other method is a single point on those. Where 17 saddles from the same search were set against experiments, mostly for small molecules on silicon and metals, r²SCAN+rVV10's energy from the gas was off by 0.38 eV on average (70% of their mean size), and too low in 16. Against seven measured activation energies of eliminations from silanes, halodisilanes and germanes in the gas, r²SCAN+rVV10 with zero-point terms was off by 0.18 eV on average (8%), and missed our mark on the changes between like reactions (0.28 eV off, or about 100% of their mean size). On those molecules ωB97M-V (7%) and CCSD(T) (5%) met our marks. The highest step of one atom's removal didn't predict the measured activation energies of eight whole etches of Si and SiO₂, and missed our mark. Three of those, all by halogens or their atoms, had a stage for which no path to a stable product was found, and the other five were off by 0.8 eV on average (about 80%). These checks, and any counts of repeated searches, are from calculations in our DFT code, another code. The quickest 26 of 28 steps that were searched afresh in both codes had the same sort of outcome, though in one a search found only a part of the path. Their r²SCAN+rVV10 barriers and other energies differed by a mean 0.018 eV (under 2%), and by at most 0.05 eV but for two reaction energies (0.13 and 0.28 eV), whose searches probably found different products. The other 2 weren't compared. RPBE has no dispersion term, so can put a state that dispersion binds, as it does a large adsorbed molecule, far too high. The methods' agreement is therefore also counted without it. A value “on a cluster” is a hybrid's on the slab, corrected to the named method on a cluster that is cut from it, and so isn't independent of that hybrid's."], "members": [{"member": "Ge(100)-(2×1), with one F on each dimer atom; site 1; (*Ge)₂(*GeF)GeF; bond to F", "r²SCAN+rVV10": -0.37, "CCSD(T) on a cluster": -0.12, "HSE06-D3(BJ)": -0.19, "rev-vdW-DF2": -0.39, "RPBE": 0.36, "ωB97M-V on a cluster": -0.21}, {"member": "Si(100)-(2×1), with one F on each dimer atom; site 1; (*Si)₂(*SiF)SiF; bond to F", "r²SCAN+rVV10": 0.27, "CCSD(T) on a cluster": 0.47, "HSE06-D3(BJ)": 0.38, "rev-vdW-DF2": 0.2, "RPBE": 0.98, "ωB97M-V on a cluster": 0.35}, {"member": "Si(110), with one F on each top Si atom; site 1; (*Si)(*SiF)₂SiF; bond to F", "r²SCAN+rVV10": 0.62, "CCSD(T) on a cluster": 0.87, "HSE06-D3(BJ)": 0.76, "rev-vdW-DF2": 0.53, "RPBE": 1.37, "ωB97M-V on a cluster": 0.73}, {"member": "Si(111), with one F on each top Si atom; site 1; (*Si)₃SiF; bond to F", "note": "Its own record lists a doubt.", "r²SCAN+rVV10": 0.46, "CCSD(T) on a cluster": 0.69, "HSE06-D3(BJ)": 0.59, "rev-vdW-DF2": 0.39, "RPBE": 1.27, "ωB97M-V on a cluster": 0.57}], "agreement": {"margin": 0.03, "all methods but CCSD(T) on a cluster and RPBE and ωB97M-V on a cluster": {"on_each_member's_sign": {"agree": 4, "disagree": 0}, "on_each_pair's_order": {"agree": 6, "disagree": 0}}, "all methods": {"on_each_member's_sign": {"agree": 3, "disagree": 1}, "on_each_pair's_order": {"agree": 6, "disagree": 0}}, "HSE06-D3(BJ) against r²SCAN+rVV10": {"on_each_member's_sign": {"agree": 4, "disagree": 0}, "on_each_pair's_order": {"agree": 6, "disagree": 0}, "mean_difference": 0.14, "mean_absolute_difference_as_percent_of_the_mean_size": 32.6, "mean_absolute_difference_in_changes_between_members_as_percent_of_their_mean_size": 7.0}, "rev-vdW-DF2 against r²SCAN+rVV10": {"on_each_member's_sign": {"agree": 4, "disagree": 0}, "on_each_pair's_order": {"agree": 6, "disagree": 0}, "mean_difference": -0.0625, "mean_absolute_difference_as_percent_of_the_mean_size": 14.5, "mean_absolute_difference_in_changes_between_members_as_percent_of_their_mean_size": 6.6}, "CCSD(T) on a cluster against r²SCAN+rVV10": {"on_each_member's_sign": {"agree": 4, "disagree": 0}, "on_each_pair's_order": {"agree": 6, "disagree": 0}, "mean_difference": 0.232, "mean_absolute_difference_as_percent_of_the_mean_size": 54.1, "mean_absolute_difference_in_changes_between_members_as_percent_of_their_mean_size": 5.4}, "RPBE against r²SCAN+rVV10": {"on_each_member's_sign": {"agree": 3, "disagree": 1}, "on_each_pair's_order": {"agree": 6, "disagree": 0}, "mean_difference": 0.75, "mean_absolute_difference_as_percent_of_the_mean_size": 174.4, "mean_absolute_difference_in_changes_between_members_as_percent_of_their_mean_size": 10.1}, "ωB97M-V on a cluster against r²SCAN+rVV10": {"on_each_member's_sign": {"agree": 4, "disagree": 0}, "on_each_pair's_order": {"agree": 6, "disagree": 0}, "mean_difference": 0.115, "mean_absolute_difference_as_percent_of_the_mean_size": 26.7, "mean_absolute_difference_in_changes_between_members_as_percent_of_their_mean_size": 7.6}}}, {"quantity": "the adsorption energy, in eV", "methods_and_checks": ["Plane-wave PAW DFT on slabs in VASP 6.6.1, with no zero-point terms. A learned potential proposed the structures, r²SCAN+rVV10 converged them, and any other method is a single point on those. Where 17 saddles from the same search were set against experiments, mostly for small molecules on silicon and metals, r²SCAN+rVV10's energy from the gas was off by 0.38 eV on average (70% of their mean size), and too low in 16. Against seven measured activation energies of eliminations from silanes, halodisilanes and germanes in the gas, r²SCAN+rVV10 with zero-point terms was off by 0.18 eV on average (8%), and missed our mark on the changes between like reactions (0.28 eV off, or about 100% of their mean size). On those molecules ωB97M-V (7%) and CCSD(T) (5%) met our marks. The highest step of one atom's removal didn't predict the measured activation energies of eight whole etches of Si and SiO₂, and missed our mark. Three of those, all by halogens or their atoms, had a stage for which no path to a stable product was found, and the other five were off by 0.8 eV on average (about 80%). These checks, and any counts of repeated searches, are from calculations in our DFT code, another code. The quickest 26 of 28 steps that were searched afresh in both codes had the same sort of outcome, though in one a search found only a part of the path. Their r²SCAN+rVV10 barriers and other energies differed by a mean 0.018 eV (under 2%), and by at most 0.05 eV but for two reaction energies (0.13 and 0.28 eV), whose searches probably found different products. The other 2 weren't compared. RPBE has no dispersion term, so can put a state that dispersion binds, as it does a large adsorbed molecule, far too high. The methods' agreement is therefore also counted without it. A value “on a cluster” is a hybrid's on the slab, corrected to the named method on a cluster that is cut from it, and so isn't independent of that hybrid's."], "members": [{"member": "Ge(100)-(2×1), with one F on each dimer atom; site 1; (*Ge)₂(*GeF)GeF; bond to F", "r²SCAN+rVV10": -0.8, "CCSD(T) on a cluster": -0.67, "HSE06-D3(BJ)": -0.64, "rev-vdW-DF2": -0.69, "RPBE": -0.1, "ωB97M-V on a cluster": -0.69}, {"member": "Si(100)-(2×1), with one F on each dimer atom; site 1; (*Si)₂(*SiF)SiF; bond to F", "r²SCAN+rVV10": -0.59, "CCSD(T) on a cluster": -0.49, "HSE06-D3(BJ)": -0.47, "rev-vdW-DF2": -0.51, "RPBE": 0.07, "ωB97M-V on a cluster": -0.52}, {"member": "Si(110), with one F on each top Si atom; site 1; (*Si)(*SiF)₂SiF; bond to F", "r²SCAN+rVV10": -0.57, "CCSD(T) on a cluster": -0.46, "HSE06-D3(BJ)": -0.45, "rev-vdW-DF2": -0.51, "RPBE": 0.07, "ωB97M-V on a cluster": -0.5}, {"member": "Si(111), with one F on each top Si atom; site 1; (*Si)₃SiF; bond to F", "note": "Its own record lists a doubt.", "r²SCAN+rVV10": -0.4, "CCSD(T) on a cluster": -0.3, "HSE06-D3(BJ)": -0.27, "rev-vdW-DF2": -0.33, "RPBE": 0.35, "ωB97M-V on a cluster": -0.32}], "agreement": {"margin": 0.03, "all methods but CCSD(T) on a cluster and RPBE and ωB97M-V on a cluster": {"on_each_member's_sign": {"agree": 4, "disagree": 0}, "on_each_pair's_order": {"agree": 5, "disagree": 0, "too_close_to_tell": 1}}, "all methods": {"on_each_member's_sign": {"agree": 1, "disagree": 3}, "on_each_pair's_order": {"agree": 5, "disagree": 0, "too_close_to_tell": 1}}, "HSE06-D3(BJ) against r²SCAN+rVV10": {"on_each_member's_sign": {"agree": 4, "disagree": 0}, "on_each_pair's_order": {"agree": 5, "disagree": 0, "too_close_to_tell": 1}, "mean_difference": 0.133, "mean_absolute_difference_as_percent_of_the_mean_size": 22.5, "mean_absolute_difference_in_changes_between_members_as_percent_of_their_mean_size": 10.7}, "rev-vdW-DF2 against r²SCAN+rVV10": {"on_each_member's_sign": {"agree": 4, "disagree": 0}, "on_each_pair's_order": {"agree": 5, "disagree": 0, "too_close_to_tell": 1}, "mean_difference": 0.08, "mean_absolute_difference_as_percent_of_the_mean_size": 13.6, "mean_absolute_difference_in_changes_between_members_as_percent_of_their_mean_size": 13.1}, "CCSD(T) on a cluster against r²SCAN+rVV10": {"on_each_member's_sign": {"agree": 4, "disagree": 0}, "on_each_pair's_order": {"agree": 5, "disagree": 0, "too_close_to_tell": 1}, "mean_difference": 0.11, "mean_absolute_difference_as_percent_of_the_mean_size": 18.6, "mean_absolute_difference_in_changes_between_members_as_percent_of_their_mean_size": 8.2}, "RPBE against r²SCAN+rVV10": {"on_each_member's_sign": {"agree": 1, "disagree": 3}, "on_each_pair's_order": {"agree": 5, "disagree": 0, "too_close_to_tell": 1}, "mean_difference": 0.688, "mean_absolute_difference_as_percent_of_the_mean_size": 116.5, "mean_absolute_difference_in_changes_between_members_as_percent_of_their_mean_size": 30.3}, "ωB97M-V on a cluster against r²SCAN+rVV10": {"on_each_member's_sign": {"agree": 4, "disagree": 0}, "on_each_pair's_order": {"agree": 5, "disagree": 0, "too_close_to_tell": 1}, "mean_difference": 0.0825, "mean_absolute_difference_as_percent_of_the_mean_size": 14.0, "mean_absolute_difference_in_changes_between_members_as_percent_of_their_mean_size": 10.7}}}, {"quantity": "the reaction energy, in eV", "methods_and_checks": ["Plane-wave PAW DFT on slabs in VASP 6.6.1, with no zero-point terms. A learned potential proposed the structures, r²SCAN+rVV10 converged them, and any other method is a single point on those. Where 17 saddles from the same search were set against experiments, mostly for small molecules on silicon and metals, r²SCAN+rVV10's energy from the gas was off by 0.38 eV on average (70% of their mean size), and too low in 16. Against seven measured activation energies of eliminations from silanes, halodisilanes and germanes in the gas, r²SCAN+rVV10 with zero-point terms was off by 0.18 eV on average (8%), and missed our mark on the changes between like reactions (0.28 eV off, or about 100% of their mean size). On those molecules ωB97M-V (7%) and CCSD(T) (5%) met our marks. The highest step of one atom's removal didn't predict the measured activation energies of eight whole etches of Si and SiO₂, and missed our mark. Three of those, all by halogens or their atoms, had a stage for which no path to a stable product was found, and the other five were off by 0.8 eV on average (about 80%). These checks, and any counts of repeated searches, are from calculations in our DFT code, another code. The quickest 26 of 28 steps that were searched afresh in both codes had the same sort of outcome, though in one a search found only a part of the path. Their r²SCAN+rVV10 barriers and other energies differed by a mean 0.018 eV (under 2%), and by at most 0.05 eV but for two reaction energies (0.13 and 0.28 eV), whose searches probably found different products. The other 2 weren't compared. RPBE has no dispersion term, so can put a state that dispersion binds, as it does a large adsorbed molecule, far too high. The methods' agreement is therefore also counted without it. A value “on a cluster” is a hybrid's on the slab, corrected to the named method on a cluster that is cut from it, and so isn't independent of that hybrid's."], "members": [{"member": "Ge(100)-(2×1), with one F on each dimer atom; site 1; (*Ge)₂(*GeF)GeF; bond to F", "r²SCAN+rVV10": -0.02, "CCSD(T) on a cluster": -0.11, "HSE06-D3(BJ)": -0.04, "rev-vdW-DF2": -0.05, "RPBE": 0.17, "ωB97M-V on a cluster": -0.02}, {"member": "Si(100)-(2×1), with one F on each dimer atom; site 1; (*Si)₂(*SiF)SiF; bond to F", "r²SCAN+rVV10": 0.14, "CCSD(T) on a cluster": 0.09, "HSE06-D3(BJ)": 0.1, "rev-vdW-DF2": 0.1, "RPBE": 0.34, "ωB97M-V on a cluster": 0.12}, {"member": "Si(110), with one F on each top Si atom; site 1; (*Si)(*SiF)₂SiF; bond to F", "r²SCAN+rVV10": 0.12, "CCSD(T) on a cluster": 0.05, "HSE06-D3(BJ)": 0.06, "rev-vdW-DF2": 0.06, "RPBE": 0.37, "ωB97M-V on a cluster": 0.09}, {"member": "Si(111), with one F on each top Si atom; site 1; (*Si)₃SiF; bond to F", "note": "Its own record lists a doubt.", "r²SCAN+rVV10": 0.1, "CCSD(T) on a cluster": 0.04, "HSE06-D3(BJ)": 0.05, "rev-vdW-DF2": 0.05, "RPBE": 0.36, "ωB97M-V on a cluster": 0.08}], "agreement": {"margin": 0.03, "all methods but CCSD(T) on a cluster and RPBE and ωB97M-V on a cluster": {"on_each_member's_sign": {"agree": 3, "disagree": 0, "too_close_to_tell": 1}, "on_each_pair's_order": {"agree": 4, "disagree": 0, "too_close_to_tell": 2}}, "all methods": {"on_each_member's_sign": {"agree": 3, "disagree": 1}, "on_each_pair's_order": {"agree": 3, "disagree": 0, "too_close_to_tell": 3}}, "HSE06-D3(BJ) against r²SCAN+rVV10": {"on_each_member's_sign": {"agree": 3, "disagree": 0, "too_close_to_tell": 1}, "on_each_pair's_order": {"agree": 4, "disagree": 0, "too_close_to_tell": 2}, "mean_difference": -0.0425, "mean_absolute_difference_as_percent_of_the_mean_size": 44.7, "mean_absolute_difference_in_changes_between_members_as_percent_of_their_mean_size": 26.0}, "rev-vdW-DF2 against r²SCAN+rVV10": {"on_each_member's_sign": {"agree": 3, "disagree": 0, "too_close_to_tell": 1}, "on_each_pair's_order": {"agree": 4, "disagree": 0, "too_close_to_tell": 2}, "mean_difference": -0.045, "mean_absolute_difference_as_percent_of_the_mean_size": 47.4, "mean_absolute_difference_in_changes_between_members_as_percent_of_their_mean_size": 20.0}, "CCSD(T) on a cluster against r²SCAN+rVV10": {"on_each_member's_sign": {"agree": 3, "disagree": 0, "too_close_to_tell": 1}, "on_each_pair's_order": {"agree": 4, "disagree": 0, "too_close_to_tell": 2}, "mean_difference": -0.0675, "mean_absolute_difference_as_percent_of_the_mean_size": 71.1, "mean_absolute_difference_in_changes_between_members_as_percent_of_their_mean_size": 26.0}, "RPBE against r²SCAN+rVV10": {"on_each_member's_sign": {"agree": 3, "disagree": 0, "too_close_to_tell": 1}, "on_each_pair's_order": {"agree": 3, "disagree": 0, "too_close_to_tell": 3}, "mean_difference": 0.225, "mean_absolute_difference_as_percent_of_the_mean_size": 236.8, "mean_absolute_difference_in_changes_between_members_as_percent_of_their_mean_size": 52.0}, "ωB97M-V on a cluster against r²SCAN+rVV10": {"on_each_member's_sign": {"agree": 3, "disagree": 0, "too_close_to_tell": 1}, "on_each_pair's_order": {"agree": 4, "disagree": 0, "too_close_to_tell": 2}, "mean_difference": -0.0175, "mean_absolute_difference_as_percent_of_the_mean_size": 18.4, "mean_absolute_difference_in_changes_between_members_as_percent_of_their_mean_size": 18.0}}}]}